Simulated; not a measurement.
{"material": "amorphous Sb₄₃Ag₇Se₅₀", "nominal_atomic_percent": {"Ag": 7.0, "Sb": 43.0, "Se": 50.0}, "how_its_cells_were_made": "The learned potential PET-MAD-S 1.6 cooled 6 melts of about 100 atoms (starting temperature 1000 to 1100 K) at 8.1 to 8.8 K/ps, under 1 GPa and with its pressure corrected to DFT's, to 45% of their starting temperature, and then to 300 K in a few ps. VASP, in r²SCAN+rVV10 without spin, then relaxed each glass's atoms and volume at 0 K. The melts were cooled under a load, which was chosen to bring six trial glasses near their measured densities. So fast a quench leaves more disorder than a real glass has, and the composition may really crystallise or unmix.", "cell": "Number 1 of 6. One cell's values scatter about the glass's.", "atoms_in_the_cell": {"Ag": 7, "Sb": 43, "Se": 50}, "structure": {"method": "A learned potential's quench, last relaxed in r²SCAN+rVV10 by our DFT code.", "cubic_cell_side_angstrom": 14.386, "positions_angstrom": {"Ag": [[10.09, 7.71, 8.8], [6.42, 1.17, 11.0], [3.16, 12.01, 8.74], [12.81, 11.75, 7.73], [4.93, 12.5, 0.28], [2.59, 3.34, 12.2], [5.03, 10.43, 6.81]], "Sb": [[6.34, 2.16, 0.48], [11.58, 8.66, 4.55], [0.54, 1.67, 11.58], [4.51, 7.18, 1.45], [7.27, 10.87, 11.47], [6.24, 9.2, 2.49], [11.05, 5.72, 6.08], [0.23, 6.89, 13.06], [3.39, 3.9, 4.18], [11.17, 10.95, 11.97], [11.18, 6.71, 14.22], [5.37, 8.16, 5.05], [9.8, 13.87, 10.06], [13.26, 1.21, 8.45], [8.02, 3.23, 4.06], [14.11, 9.21, 8.49], [5.61, 5.64, 3.62], [3.25, 1.4, 9.33], [4.22, 11.28, 2.79], [0.31, 1.36, 14.38], [7.24, 4.85, 12.21], [7.85, 13.97, 3.35], [11.21, 4.06, 12.84], [1.11, 3.91, 1.21], [9.3, 3.36, 9.25], [2.91, 14.28, 14.2], [9.62, 4.99, 1.52], [6.6, 7.45, 9.62], [14.22, 3.91, 5.13], [1.89, 12.27, 4.91], [1.7, 0.66, 5.95], [2.98, 8.66, 3.48], [13.41, 13.72, 2.34], [5.19, 3.82, 7.11], [3.27, 5.27, 9.85], [6.29, 13.08, 8.06], [9.01, 8.82, 1.55], [8.49, 10.26, 6.52], [3.58, 9.47, 11.72], [13.44, 12.09, 4.88], [0.27, 11.18, 13.32], [13.69, 5.71, 9.16], [10.61, 0.04, 13.88]], "Se": [[11.94, 2.23, 0.35], [0.84, 12.06, 1.36], [10.86, 1.83, 10.78], [7.15, 14.06, 0.73], [4.43, 6.38, 7.72], [5.53, 3.53, 9.7], [7.86, 0.73, 8.8], [1.96, 13.69, 11.9], [9.1, 11.52, 13.46], [8.1, 2.46, 12.88], [8.96, 6.82, 3.25], [1.35, 7.33, 9.8], [12.3, 7.75, 10.04], [1.25, 14.08, 8.41], [4.6, 0.79, 7.14], [14.12, 11.23, 9.98], [2.24, 10.57, 6.85], [11.89, 4.39, 4.0], [5.49, 12.1, 4.87], [13.84, 9.69, 3.95], [4.96, 13.07, 10.25], [8.4, 8.55, 11.37], [13.46, 6.49, 1.02], [9.77, 1.28, 3.74], [3.64, 3.32, 1.63], [2.36, 5.5, 13.62], [12.52, 9.75, 13.84], [9.94, 10.38, 3.44], [1.92, 9.12, 13.93], [4.61, 1.64, 12.98], [9.43, 5.53, 10.81], [13.41, 0.94, 5.86], [11.1, 12.86, 1.52], [11.33, 13.89, 7.95], [0.63, 2.18, 3.34], [6.13, 1.43, 4.09], [1.57, 5.72, 4.14], [5.45, 10.26, 13.4], [5.43, 9.73, 9.32], [13.59, 4.41, 11.93], [11.1, 9.84, 6.84], [7.6, 5.97, 0.11], [8.1, 7.79, 7.18], [4.68, 7.1, 11.71], [12.4, 13.3, 12.26], [13.47, 6.61, 6.54], [11.49, 3.8, 7.88], [2.12, 3.44, 8.02], [8.63, 11.48, 8.84], [7.84, 4.13, 6.55]]}}, "density": {"method": "The volume that VASP's r²SCAN+rVV10 gave after the learned potential's quench.", "known_error": "It was about 4% under the measured density in 32 chalcogenide glasses and films.", "g_per_cm3": 5.54}, "thermal_conductivity": {"method": "Calculated by the harmonic theory of Allen and Feldman, in r²SCAN+rVV10 without spin, by our plane-wave PAW DFT code. That relaxed the cell's atoms again at its volume, to 0.003 eV/Å, and found its force constants by perturbation theory, at 420 eV and Γ. They were interpolated to 4×4×4 wavevectors, with the long-ranged forces of the Born charges. A mode's diffusivity sums its couplings to the others by the heat flux, and we gave that sum's delta function a Gaussian's standard deviation of 0.33 meV, which is four spacings of the lower half of the modes. The modes have Bose–Einstein statistics, and the structure is frozen at every temperature. Anharmonicity, the long free paths of sound waves, any electrons' heat and a film's interfaces are left out.", "known_error": "It usually reads low, and it failed its check on changes. For about 35 chalcogenide glasses and films at room temperature, it gave a median of about 0.75 of the measured value, and 0.6 to 1.15 for eight in ten. Most bulk selenides read about 0.7, as did Ge₂Sb₂Te₅, the best-measured film, while one laboratory's films and two Te-rich glasses mostly read high. It followed the changes among bulk Ge–Ga–Se glasses, but among like tellurides it did worse than assuming none. Other temperatures are unchecked, and many such glasses soften or crystallise below 600 K.", "at_300_k_w_per_m_k": 0.181, "along_x_y_and_z_at_300_k_w_per_m_k": [0.192, 0.19, 0.159], "by_temperature_w_per_m_k": {"100 K": 0.163, "150 K": 0.173, "200 K": 0.177, "250 K": 0.179, "300 K": 0.181, "400 K": 0.182, "500 K": 0.182, "600 K": 0.183}}, "dielectric_response": {"method": "Perturbation theory in r²SCAN+rVV10 by our DFT code, on one shifted k-point, with the ions' part from the harmonic modes at Γ. One soft mode can dominate that part in a cell.", "known_error": "These weren't checked against measurements, and defect levels in a quenched cell's gap can inflate them. In 99 chalcogenide cells the electronic constant was a median 6% above that of a method in VASP, and the static one 9%. In this cell, the program warned that the k-points may be too few for this response.", "electronic_dielectric_constant": 14.4, "static_dielectric_constant": 33.9, "mean_born_charges_e": {"Ag": 0.97, "Sb": 2.61, "Se": -2.38}}, "run_times": ["r²SCAN+rVV10 relaxation, perturbation theory with a field and Allen–Feldman sums in our DFT code (100 atoms): 4,042 s on 16 vCPUs (AMD EPYC)."]}